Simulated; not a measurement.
{"formula": "RbKCl6", "space_group": "P2/m", "property": "orbital make-up of the electronic states", "method": {"name": "r²SCAN+rVV10, with Löwdin's projections of the states", "program": "our DFT code", "known_error": "In our tests on 61 crystals, our DFT code and VASP agreed within 0.05 eV on a centre and 1 point on a share nine times in ten, but another choice of orbitals often changes a share by 10 to 60% of itself, and typically moves a centre by 0.1 eV, or by 0.3 for an early metal's d and 0.7 for a metal's p."}, "notes": ["Our DFT code projects the states on free atoms' orbitals, made orthogonal by Löwdin's method, and our own script averages over energy, so counts and shares are approximate.", "A shell's centre is the mean energy of the middle 80% of its filled states, over all its element's atoms, and its marks are the means around their 10% and 90% points. Its count includes its share of the bonds, so a formally empty shell has one too.", "Energies are from the valence-band top, and states are counted down to −17 eV. A shell may have gaps between its marks, so its centre is a mean and needn't be a level. Weight in a distant band can pull a mark far out, and the centre too.", "The shares of the highest filled and the lowest empty state are means over any states that are degenerate with them. Those within 0.3 eV can differ, since a flatter band nearby can outweigh that state.", "The rest of the states lies in shells that aren't named, such as most elements' outer s, or in no orbital, as between the atoms. Most metals' empty p shells aren't projected on, so their neighbours' counts and shares take in part of that weight.", "These states are calculated without spin–orbit coupling, which would split Rb 4p.", "The remaining notes are on the crystal's structure and ground state.", "DFT overbinds the Cl₃⁻ ion. In our test of the free ion, Cl⁻ and Cl₂ bind by 1.07 eV in CCSD(T), but by 1.50 in r²SCAN and 1.29 in HSE06. So a crystal that holds it can seem more stable than it is, by about that difference for each ion. In our tests on three salts of Br₃⁻ and I₃⁻, which are measured from the solid halogens, r²SCAN and HSE06 differed by under 0.1 eV, against 0.6 to 0.7 for those of F₃⁻.", "The gap of a halide in r²SCAN+rVV10 is typically 25 to 35% too narrow, by our tests."], "structure": {"cell": {"a": 4.98, "b": 5.805, "c": 7.657, "beta": 103.46}, "sites": [["Rb", "1a", 0, 0, 0], ["K", "1h", 0.5, 0.5, 0.5], ["Cl", "1c", 0, 0, 0.5], ["Cl", "1e", 0.5, 0.5, 0], ["Cl", "2m", 0.4182, 0, 0.7032], ["Cl", "2n", 0.0891, 0.5, 0.7876]], "relaxed_in": "r²SCAN+rVV10", "starting_structure": "a calculated one from the Open Quantum Materials Database"}, "values": {"filled_shells": {"Rb 4p": {"electrons_per_atom": 6.0, "centre_eV": -8.73, "lower_mark_eV": -8.8, "upper_mark_eV": -8.7}, "K 3p": {"electrons_per_atom": 6.0, "centre_eV": -11.75, "lower_mark_eV": -11.8, "upper_mark_eV": -11.7}, "Cl 3p": {"electrons_per_atom": 5.3, "centre_eV": -1.68, "lower_mark_eV": -4.5, "upper_mark_eV": -0.2}}, "shares_within_0.3_eV_of_the_valence_band_top_percent": {"Cl 3p": 99, "the rest": 1}, "shares_within_0.3_eV_of_the_conduction_band_bottom_percent": {"Cl 3p": 91, "the rest": 9}, "shares_of_the_highest_filled_state_percent": {"Cl 3p": 100}, "shares_of_the_lowest_empty_state_percent": {"Cl 3p": 86, "the rest": 14}}, "ground_state": {"method": "r²SCAN+rVV10", "program": "our DFT code", "energy_above_hull_meV_per_atom": 32, "magnetic_order": "none"}, "notes_on_the_results": {"notes": ["The highest energy at which Rb 4p holds most of the states is −8.66 eV, and the next band begins 3.65 eV above that. The highest energy at which K 3p holds most of the states is −11.66 eV, and the next band begins 2.80 eV above that.", "The remaining notes are on the crystal's structure and ground state.", "The crystal's relaxation began in space group P-1 with 8 atoms in the primitive cell, and ended within 0.03 Å of the higher symmetry of space group P2/m."]}, "run_times": {"this_property": ["Our DFT code, r²SCAN+rVV10 single point with density of states (8 atoms, 100 k-points, 960-point k-mesh for the density of states): 46 s on 16 vCPUs (Intel Xeon)."]}}